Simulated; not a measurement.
{"formula": "CsCoF6", "space_group": "C2/m", "property": "band gap", "method": {"name": "HSE06, without phonons or spin–orbit coupling", "program": "dft", "known_error": "In our tests on 44 magnetic insulators of 3d metals, HSE06 missed the measured gap, mostly an edge of absorption, by 0.7 eV on average, and was usually too wide."}, "notes": ["Whether the gap is direct is judged in the zone of the magnetic cell, which is twice as large as the crystal's primitive cell and folds its bands.", "Excitations within a partly filled d shell can absorb light far below this gap.", "The remaining notes are on the crystal's structure and ground state.", "r²SCAN+U can choose the wrong magnetic order, or give one to a crystal that really has none.", "With a U, an order of the d orbitals can distort a crystal far more than it really does."], "values": {"band_gap_eV": 3.07, "gap_type": "indirect", "least_direct_gap_eV": 3.1, "sizes_of_the_largest_moments_within_atomic_spheres_μB": {"Co": 1.68}}, "structure": {"cell": {"a": 9.983, "b": 5.535, "c": 6.098, "beta": 125.09}, "sites": [["Cs", "2a", 0, 0, 0], ["Co", "2d", 0, 0.5, 0.5], ["F", "4i", 0.4154, 0, 0.6864], ["F", "8j", 0.1398, 0.2778, 0.7102]], "relaxed_in": "r²SCAN+U (U = 2.3 eV on Co)", "starting_structure": "a calculated one, made by putting other elements into a structure from the Materials Project or the Crystallography Open Database and relaxing it with the learned potential PET-OMat"}, "ground_state": {"method": "r²SCAN+U", "program": "dft", "energy_above_hull_meV_per_atom": 0, "band_gap_eV": 1.44, "magnetic_order": "antiferromagnetic"}, "notes_on_the_results": {"notes": ["The remaining notes are on the crystal's structure and ground state.", "The crystal's relaxation began in space group R-3m with 8 atoms in the primitive cell, and didn't keep that symmetry."]}, "run_times": {"this_property": ["HSE06 single point (16 atoms, 32 k-points, spin-polarised): 74 s on 16 vCPUs (Intel Xeon)."]}}